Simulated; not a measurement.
{"formula": "Ca3RhO6", "space_group": "R-3", "property": "orbital make-up of the electronic states", "method": {"name": "r²SCAN, with Löwdin's projections of the states", "program": "our DFT code", "known_error": "In our tests on 61 crystals, our DFT code and VASP agreed within 0.05 eV on a centre and 1 point on a share nine times in ten, but another choice of orbitals often changes a share by 10 to 60% of itself, and typically moves a centre by 0.1 eV, or by 0.3 for an early metal's d and 0.7 for a metal's p."}, "notes": ["Our DFT code projects the states on free atoms' orbitals, made orthogonal by Löwdin's method, and our own script averages over energy, so counts and shares are approximate.", "A shell's centre is the mean energy of the middle 80% of its filled states, over all its element's atoms, and its marks are the means around their 10% and 90% points. Its count includes its share of the bonds, so a formally empty shell has one too.", "What a shell has below the lowest energy that is counted, as in the 2s bands of N, O and F, is left out, so its count can be short.", "Energies are from the valence-band top, and states are counted down to −12 eV. A shell may have gaps between its marks, so its centre is a mean and needn't be a level. Weight in a distant band can pull a mark far out, and the centre too.", "The shares of the highest filled and the lowest empty state are means over any states that are degenerate with them. Those within 0.3 eV can differ, since a flatter band nearby can outweigh that state.", "The rest of the states lies in shells that aren't named, such as most elements' outer s, or in no orbital, as between the atoms. Most metals' empty p shells aren't projected on, so their neighbours' counts and shares take in part of that weight.", "The empty d shell of Ca is projected on for the shares, and not for the counts.", "The d shell of Ca is wide enough to take in part of the neighbours' states, so its weight in the filled states can be too high.", "The remaining notes are on the crystal's structure and ground state.", "r²SCAN can choose the wrong magnetic order, or give one to a crystal that really has none."], "caution": "The crystal's structure or ground state is in some doubt; see the notes after the results.", "structure": {"cell": {"a": 9.345, "c": 10.866}, "sites": [["Ca", "18f", 0.0431, 0.2699, 0.2023], ["Rh", "3a", 0, 0, 0], ["Rh", "3b", 0, 0, 0.5], ["O", "18f", 0.0265, 0.1857, 0.4029], ["O", "18f", 0.0275, 0.1793, 0.896]], "relaxed_in": "r²SCAN", "starting_structure": "a calculated one from the Alexandria database"}, "values": {"filled_shells": {"Rh 4d": {"electrons_per_atom": 6.4, "centre_eV": -4.67, "lower_mark_eV": -5.6, "upper_mark_eV": -1.0}, "O 2p": {"electrons_per_atom": 5.1, "centre_eV": -1.75, "lower_mark_eV": -4.6, "upper_mark_eV": -0.4}}, "shares_within_0.3_eV_of_the_valence_band_top_percent": {"O 2p": 84, "Rh 4d": 11, "Ca 3d": 3, "the rest": 2}, "shares_within_0.3_eV_of_the_conduction_band_bottom_percent": {"O 2p": 47, "Rh 4d": 45, "Ca 3d": 4, "the rest": 3}, "shares_of_the_highest_filled_state_percent": {"O 2p": 93, "Ca 3d": 3, "Rh 4d": 2, "the rest": 1}, "shares_of_the_lowest_empty_state_percent": {"Rh 4d": 47, "O 2p": 42, "Ca 3d": 7, "the rest": 4}}, "ground_state": {"method": "r²SCAN", "program": "our DFT code", "energy_above_hull_meV_per_atom": 35, "magnetic_order": "ferrimagnetic"}, "notes_on_the_results": {"notes": ["The remaining notes are on the crystal's structure and ground state.", "Without a U, the gap in r²SCAN of a compound with moments on an open d shell can be several times too narrow.", "The ground state leaves out spin–orbit coupling, which is strong on Rh, and can change or remove the moments, and with them the order and any gap."]}, "run_times": {"this_property": ["Our DFT code, r²SCAN single point with density of states, 2 runs (20 atoms, 5×5×5 k-mesh, 9×9×9 k-mesh for the density of states, spin-polarised): 49 to 54 s each on 16 vCPUs (AMD EPYC).", "Of these, the runs added for the analysis of the shells (methods run: r²SCAN) used 14 vCPU-minutes.", "Of these, the runs added for the analysis of the band edges (methods run: r²SCAN) used 13 vCPU-minutes.", "A calculation may also rest on runs that weren't added for it."]}}